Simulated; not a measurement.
{"formula": "Li6BiSb", "space_group": "R-3m", "property": "orbital make-up of the electronic states", "method": {"name": "r²SCAN, with Löwdin's projections of the states", "program": "our DFT code", "known_error": "In our tests on 61 crystals, our DFT code and VASP agreed within 0.05 eV on a centre and 1 point on a share nine times in ten, but another choice of orbitals often changes a share by 10 to 60% of itself, and typically moves a centre by 0.1 eV, or by 0.3 for an early metal's d and 0.7 for a metal's p."}, "notes": ["Our DFT code projects the states on free atoms' orbitals, made orthogonal by Löwdin's method, and our own script averages over energy, so counts and shares are approximate.", "A shell's centre is the mean energy of the middle 80% of its filled states, over all its element's atoms, and its marks are the means around their 10% and 90% points. Its count includes its share of the bonds, so a formally empty shell has one too.", "Energies are from the valence-band top, and states are counted down to −17 eV. A shell may have gaps between its marks, so its centre is a mean and needn't be a level. Weight in a distant band can pull a mark far out, and the centre too.", "The shares of the highest filled and the lowest empty state are means over any states that are degenerate with them. Those within 0.3 eV can differ, since a flatter band nearby can outweigh that state.", "These states are calculated without spin–orbit coupling, which would split Bi 6p and Sb 5p, and could mix or swap the make-up of the band edges.", "The remaining notes are on the crystal's structure and ground state.", "Without spin–orbit coupling, the gap in r²SCAN of a compound of Pb, Bi or Po can be far wider than the real one, as it is in PbTe and Bi₂Te₃.", "With spin–orbit coupling a gap in r²SCAN is usually too narrow, so it needn't be nearer the real one than the gap without."], "caution": "Some of these results are doubtful; see the notes after them.", "structure": {"cell": {"a": 4.682, "c": 22.943}, "sites": [["Li", "6c", 0, 0, 0.1263], ["Li", "6c", 0, 0, 0.2501], ["Li", "6c", 0, 0, 0.3763], ["Bi", "3a", 0, 0, 0], ["Sb", "3b", 0, 0, 0.5]], "relaxed_in": "r²SCAN", "starting_structure": "a calculated one from the Alexandria database"}, "values": {"filled_shells": {"Bi 6s": {"electrons_per_atom": 1.7, "centre_eV": -10.49, "lower_mark_eV": -10.7, "upper_mark_eV": -8.8}, "Bi 6p": {"electrons_per_atom": 4.8, "centre_eV": -1.96, "lower_mark_eV": -3.4, "upper_mark_eV": -0.6}, "Sb 5s": {"electrons_per_atom": 1.6, "centre_eV": -8.98, "lower_mark_eV": -9.2, "upper_mark_eV": -7.2}, "Sb 5p": {"electrons_per_atom": 4.8, "centre_eV": -2.11, "lower_mark_eV": -3.4, "upper_mark_eV": -0.8}}, "shares_within_0.3_eV_of_the_valence_band_top_percent": {"Bi 6p": 59, "Sb 5p": 36, "the rest": 5}, "shares_within_0.3_eV_of_the_conduction_band_bottom_percent": {"Bi 6s": 4, "Sb 5s": 3, "Bi 6p": 1, "Sb 5p": 1, "the rest": 91}, "shares_of_the_highest_filled_state_percent": {"Bi 6p": 69, "Sb 5p": 28, "the rest": 3}, "shares_of_the_lowest_empty_state_percent": {"Bi 6s": 4, "Sb 5s": 3, "the rest": 93}}, "ground_state": {"method": "r²SCAN", "program": "our DFT code", "energy_above_hull_meV_per_atom": 10, "magnetic_order": "none"}, "notes_on_the_results": {"notes": ["The rest of the states lies in shells that aren't named, such as most elements' outer s, or in no orbital, as between the atoms. At the conduction-band bottom it is so large that the named shells are a poor description. Most metals' empty p shells aren't projected on, so their neighbours' counts and shares take in part of that weight."]}, "run_times": {"this_property": ["Our DFT code, r²SCAN single point with density of states (8 atoms, 8×8×8 k-mesh, 14×14×14 k-mesh for the density of states): 15 s on 16 vCPUs (Intel Xeon)."]}}